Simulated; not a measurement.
{"formula": "Y2CdS4", "space_group": "Fd-3m", "property": "band gap under pressure", "method": {"name": "r²SCAN+rVV10, from cells of slightly less and more volume with the shape and atoms relaxed, at 0 K", "program": "dft", "known_error": "In our tests of r²SCAN on nine mostly stiff crystals without moments, the gap's dE/d ln V was on average 1.0 eV from the measured one and its dE/dP 7 meV per GPa, though a soft crystal's error per GPa can be many times that."}, "notes": ["The remaining notes are on the crystal's structure and ground state.", "The gap in r²SCAN+rVV10 is typically 20 to 30% too narrow, by our tests."], "caution": "Some of these results are doubtful; see the notes after them.", "structure": {"origin_choice": 2, "cell": {"a": 11.206}, "sites": [["Y", "16c", 0, 0, 0], ["Cd", "8b", 0.375, 0.375, 0.375], ["S", "32e", 0.2434, 0.2434, 0.2434]], "relaxed_in": "r²SCAN+rVV10", "starting_structure": "a calculated one from the Materials Project"}, "values": {"gap_slope_with_pressure_meV_per_GPa": -12.5, "gap_slope_with_log_volume_eV": 0.88, "least_direct_gap_slope_with_log_volume_eV": 0.88, "hydrostatic_bulk_modulus_GPa": 70.1}, "ground_state": {"method": "r²SCAN+rVV10", "program": "dft", "energy_above_hull_meV_per_atom": 6, "band_gap_eV": 1.54, "magnetic_order": "none"}, "notes_on_the_results": {"notes": ["With 2% less and more volume (steps of 0.02 in ln V), and the shape and atoms relaxed, the pressure changes by +1.47 and −1.34 GPa, which is a bulk modulus of 70.1 GPa.", "The r²SCAN+rVV10 gap changes by −20 meV when squeezed and by +15 meV when stretched, so dE/d ln V is 0.88 eV and dE/dP is −12.5 meV per GPa.", "The gap stays direct, so the least direct gap has nearly the same slope.", "A slope of under 1 eV in the volume is within the method's error, so even its sign is unsure.", "The remaining notes are on the crystal's structure and ground state.", "Learned potentials relaxed some other structures of this formula and put them higher, and DFT didn't calculate them, so one may still be lower."]}, "run_times": {"this_property": ["r²SCAN+rVV10 relaxation in a fixed cell, 3 runs (14 atoms, 5×5×5 k-mesh): from 7 s (1 step) to 9 s (3 steps) on 16 vCPUs (AMD EPYC), summing to 24 s.", "r²SCAN+rVV10 single point with band energies, 3 runs (14 atoms, 3×3×3 k-mesh, bands at 8 k-points): 6 to 7 s each on 4 vCPUs (AMD EPYC), summing to 20 s.", "Together these used 7.7 vCPU-minutes."]}}